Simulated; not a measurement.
{"title": "Selective deposition: the packing of a layer of SiMe₃(NHSiMe₃) [hexamethyldisilazane] on bare TiN(100)", "series": [{"series": "Selective deposition: a layer of SiMe₃(NHSiMe₃) [hexamethyldisilazane] on each surface", "what_changes": "the surface"}, {"series": "Selective deposition: a layer of each inhibitor on bare TiN(100)", "what_changes": "the inhibitor"}], "layer": "a layer of Si₂C₆H₁₈N from SiMe₃(NHSiMe₃), held by N–Ti bonds", "equation": "SiMe₃(NHSiMe₃) → Si₂C₆H₁₈N* + ½ H₂", "notation": "A star marks what is bound to the surface.", "method": {"slab": "The slab was cut from the bulk crystal, with 4 atomic layers. The lowest 2 are held at the bulk's places. Its pattern was then repeated in a wider cell. For this record DFT relaxed all but the 80 held atoms of the slab's 160 (Ti₈₀N₈₀), in a periodic cell of 13.36 by 13.36 Å at 90° (1.78 nm²) that is 25 Å high.", "dft": "Plane-wave PAW DFT, with a cutoff of 510 eV (around which the plane waves fade out), a 2×2 mesh of k-points shifted from Γ by 0.5 and 0.5 of a step, Gaussian smearing of 0.2 eV and a dipole correction. Each gas is one molecule in a box, at the same cutoff. Structures were converged on r²SCAN+rVV10's own forces, nearly always to 0.04 eV/Å, and to 0.1 unless a doubt says otherwise, by our optimiser, in which a learned potential only chooses the next point. Each energy is then a single point with a search for lower electronic states, magnetic ones included. The values in optB88-vdW, rev-vdW-DF2 and RPBE are such single points on r²SCAN+rVV10's structures, and not those methods' own minima or saddles. RPBE has no dispersion term, so can put a state that dispersion binds, as it does a large adsorbed molecule, far too high.", "form": "Its form is the product of a first reaction on the clean face: scission of its N–H bond at the face's N. Our rule on r²SCAN+rVV10's rates picked it as the likeliest to last, of the forms that were calculated. The hydrogen that it leaves on the face is taken to go as H₂, with no barrier calculated. The fragment may well go on to lose more, which this layer leaves out.", "search": "Molecules were added one at a time, from 405 starts in all, which the potential PET-MAD (PET-MAD-S 1.6, learned from r²SCAN without spin), with D3(BJ) added, relaxed and ranked. The molecules could change their sites, and evenly spaced starts were tried too. The best were also annealed from 450 K with a second learned potential. At each listed coverage DFT took a few steps from the best few of each search, and relaxed the lowest. A lower packing may exist."}, "known_errors": ["This method's transition states missed our check against measurements: r²SCAN+rVV10 put 18 of 19, mostly of small molecules on silicon and metals, lower against the gas than experiments do, and was off by 0.38 eV on average (76% of their mean size, or 3.7 decades in a rate at 250 °C), and rev-vdW-DF2 by 0.30 eV (59%). A second check judged r²SCAN+rVV10's mean errors by pass marks that we fixed beforehand. Its measurements are mostly of small molecules, and its desorptions mostly of weakly bound ones, near 200 K. The 55 free-energy barriers to desorption from metals were 22% off, mostly too high, which passes, but is no better than guessing one value for all (rev-vdW-DF2 was 30% off, mostly too low, and misses). Without Au and Ag r²SCAN+rVV10's error is 32%, which would miss. The 31 on bare oxides and graphite were 18% off, which passes (rev-vdW-DF2 was 29% off, and misses). The 20 prefactors of desorption were 1.5 decades off, mostly too high, which only just passes, but is no better than guessing one value for all. The 16 free-energy barriers to a first reaction on metals were 26% off, mostly too low, which misses (rev-vdW-DF2 was 26% off, mostly too low, and misses). The 14 free-energy barriers to a layer's decomposition on metals were 51% off, mostly too high, which misses, and is no better than guessing one value for all (rev-vdW-DF2 was 50% off, and misses). The worst was four times too high, in a perfect layer that left its fragments no free site, and 3 more layers gave no value. The 10 chances that a precursor reacts at a collision were 4.2 decades off, too high in 8, which misses, and is no better than guessing one value for all (rev-vdW-DF2 was 4.0 decades off, too high in 8, and misses). About half of those references are our estimates from the dose that saturates a face, whereas the calculation is for its best site. The 12 chances that H₂ or CH₄ reacts at a collision with a metal were 1.6 decades off, too high in 12, which passes (rev-vdW-DF2 was 1.0 decades off, too high in 10, and passes). The 43 full layers' densities were 27% off, which misses. On metals the outcome was right for 42 of 43 molecules that react on heating, and 18 of 27 that leave whole, which misses. Another 5 of its slowest cases hadn't ended. No rate was checked for a precursor of Mo, Ru or Hf, on a native oxide, or for any precursor on a layer.", "Of 30 random early layers that were searched again, twice as hard and from another seed, 28 (nine on conductors) were compared in r²SCAN+rVV10, as the other two had since been given another form. The full layer's count changed in 10 (36%), by one molecule in seven and by two in three, so its density is rough. At the same coverage the mean energy of adding moved by 0.05 eV on average (4% of its mean size), either way. The first molecule's moved by over 0.1 eV in five, and by 0.69 eV (32%) at most.", "Every molecule takes one form, that of the first on the clean face, and counts only if it lies about as close to the face as that. Later reactions, such as further bonds to the face or cross-links, are left out, as are the barriers to adding each molecule. The cell holds a whole number of molecules, so the density comes in steps of 0.56 per nm². A real layer has disorder and gaps that so small a cell can't show.", "Energies are electronic ones, extrapolated to no smearing, with no zero-point, thermal or entropy terms and no spin–orbit coupling. They hold for this slab and coverage, and the slab's size wasn't varied for this case.", "These are calculated steps on ideal slabs, and no forecast of whether or where a film grows, even where the methods agree. A rule that we built on such steps called 22 of 50 published cases of selective deposition rightly (44%), where always saying “no selectivity” gets 25."], "doubts": ["Some of these results are doubtful; see the notes after them."], "coverages": {"about": "An energy of adding is the equation's, for each molecule that was added since the row before, and is negative where that is favourable. Heights are those of each molecule's top atom above the clean face's four highest heavy atoms. The hidden share and the widest opening (a circle's diameter) are of the molecules' van der Waals spheres, seen from straight above. The spacing is the mean distance to the nearest molecule's foot. Charges are Bader's, for each molecule's largest fragment. All but the energies are r²SCAN+rVV10's.", "in_order": [{"molecules": 0, "per_nm2": 0.0, "dipole_e_Å": -0.25, "work_function_eV": 2.81}, {"molecules": 1, "per_nm2": 0.6, "energy_of_adding_eV": {"r²SCAN+rVV10": -1.01, "rev-vdW-DF2": -0.62, "optB88-vdW": -0.89, "RPBE": 1.32}, "bonds_to_the_face": {"N–Ti": {"for_each_molecule": 1.0, "mean_Å": 2.09}}, "heights_Å": [5.6], "spacing_Å": 13.4, "hidden_share": 0.29, "widest_opening_Å": 9.3, "charge_e": -0.74, "dipole_e_Å": -0.4, "work_function_eV": 2.94}, {"molecules": 2, "per_nm2": 1.1, "bonds_to_the_face": {"N–Ti": {"for_each_molecule": 1.0, "mean_Å": 2.08}, "C–Ti": {"for_each_molecule": 1.0, "mean_Å": 2.65}}, "heights_Å": [5.5, 5.8], "spacing_Å": 6.7, "hidden_share": 0.55, "widest_opening_Å": 5.9, "charge_e": -0.72, "dipole_e_Å": -0.5, "work_function_eV": 3.02}, {"molecules": 3, "per_nm2": 1.7, "is": "the full layer", "bonds_to_the_face": {"N–Ti": {"for_each_molecule": 1.0, "mean_Å": 2.08}, "C–Ti": {"for_each_molecule": 0.7, "mean_Å": 2.66}}, "heights_Å": [5.5, 5.5, 5.8], "spacing_Å": 6.7, "hidden_share": 0.83, "widest_opening_Å": 3.6, "charge_e": -0.71, "dipole_e_Å": -0.6, "work_function_eV": 3.1}, {"molecules": 4, "per_nm2": 2.2, "is": "one more than the full layer", "bonds_to_the_face": {"C–Ti": {"for_each_molecule": 2.0, "mean_Å": 2.64}, "N–Ti": {"for_each_molecule": 1.0, "mean_Å": 2.09}}, "heights_Å": [5.8, 5.8, 5.9, 5.9], "spacing_Å": 6.5, "hidden_share": 0.98, "widest_opening_Å": 0.5, "charge_e": -0.68, "dipole_e_Å": -0.69, "work_function_eV": 3.18}]}, "full_layer": {"criterion": "By our own criterion the layer is full once further molecules would each gain over 0.5 eV less than the first, on average. That is the least limit that we use.", "molecules": 3, "per_nm2": 1.7, "count_by_each_method_among_the_listed_coverages": {"r²SCAN+rVV10": 3, "rev-vdW-DF2": 3, "optB88-vdW": 3, "RPBE": 3}}, "values": [{"quantity": "the energy of adding the first molecule", "eV": {"r²SCAN+rVV10": -1.01, "rev-vdW-DF2": -0.62, "optB88-vdW": -0.89, "RPBE": 1.32}, "agreement": "The slab's 3 methods with dispersion agree on the sign, and span 0.39 eV, or 39% of r²SCAN+rVV10's value. RPBE, without dispersion, has the opposite sign to r²SCAN+rVV10."}, {"quantity": "the mean energy of adding a molecule, up to the full layer", "eV": {"r²SCAN+rVV10": -1.19, "rev-vdW-DF2": -0.81, "optB88-vdW": -1.16, "RPBE": 1.51}, "agreement": "The slab's 3 methods with dispersion agree on the sign, and span 0.38 eV, or 32% of r²SCAN+rVV10's value. RPBE, without dispersion, has the opposite sign to r²SCAN+rVV10."}], "notes": ["On a 3×3 mesh of k-points, r²SCAN+rVV10 moves the first molecule's energy by -0.06 eV (6%).", "On a 3×3 mesh of k-points, r²SCAN+rVV10 moves the full layer's mean energy by -0.05 eV (4%).", "optB88-vdW's values are less sure, since the program warned of the cell with 1 molecule, the cell with 2 molecules, the cell with 3 molecules, the cell with 4 molecules and the layer with a hole (density in vacuum).", "rev-vdW-DF2's values are less sure, since the program warned of the cell with 1 molecule, the cell with 2 molecules, the cell with 3 molecules, the cell with 4 molecules and the layer with a hole (density in vacuum).", "RPBE's values are less sure, since the program warned of the cell with 1 molecule, the cell with 2 molecules, the cell with 3 molecules, the cell with 4 molecules and the layer with a hole (density in vacuum)."], "structure": {"about": "The full layer as r²SCAN+rVV10 relaxed it, in Å, without the hydrogens on carbon. The vacuum lies along +z.", "cell_in_the_plane": [[13.36, 0.0], [0.0, 13.36]], "molecules": ["Si 4.05 0.72 15.50; C 4.03 0.60 17.38; C 4.30 -1.09 15.02; C 5.51 1.88 15.18; C 1.04 3.76 15.02; Si 1.29 1.95 15.50; C -0.17 0.80 15.18; C 1.32 2.07 17.38; N 2.67 1.34 14.68", "Si 9.23 2.79 15.67; C 10.88 3.65 15.90; C 8.10 4.10 14.91; C 8.48 2.58 17.40; C 7.82 -0.97 15.90; Si 9.48 -0.12 15.67; C 10.60 -1.42 14.91; C 10.23 0.09 17.40; N 9.35 1.34 14.73", "Si 4.11 7.55 15.50; C 4.52 5.74 15.13; C 5.52 8.76 15.10; C 4.14 7.56 17.39; C 0.83 10.29 15.13; Si 1.23 8.48 15.50; C -0.17 7.27 15.10; C 1.20 8.47 17.39; N 2.67 8.02 14.69"], "atoms_of_the_face_that_they_are_bonded_to": "Ti 2.67 1.34 12.60; Ti 9.35 1.34 12.66; Ti 2.67 8.02 12.59; Ti 10.69 12.03 12.26; Ti 8.02 4.00 12.26"}, "notes_on_the_results": {"doubts": ["The program warned of the cell with 1 molecule (density in vacuum).", "The program warned of the cell with 2 molecules (density in vacuum).", "The program warned of the cell with 3 molecules (density in vacuum).", "The program warned of the cell with 4 molecules (density in vacuum)."]}, "run_times": ["search for a layer's packing with the learned potential PET-MAD and D3(BJ), 5 runs (187 to 295 atoms): 658 to 1,621 s each on 32 vCPUs (AMD EPYC).", "r²SCAN+rVV10 relaxation, with the learned potential PET-MAD choosing the steps, 3 runs (160 to 214 atoms): 111 to 382 s each on 16 vCPUs (AMD EPYC).", "r²SCAN+rVV10 single point, with a search for lower electronic states, 7 runs (160 to 268 atoms): 1,043 to 1,501 s each on 16 vCPUs (AMD EPYC, Intel Xeon).", "anneals by molecular dynamics, and relaxations with a learned potential, and not DFT, 4 runs (187 to 268 atoms): 178 to 194 s each on one shared H100.", "r²SCAN+rVV10 start of a relaxation, with the learned potential PET-MAD choosing the steps, 20 runs (187 to 268 atoms): 228 to 607 s each on 16 vCPUs (AMD EPYC, Intel Xeon).", "r²SCAN+rVV10 relaxation of a molecule in the DFT code, with the learned potential PET-MAD choosing the steps, 2 runs (2 to 28 atoms): 13 to 72 s each on 8 vCPUs (AMD EPYC).", "r²SCAN+rVV10 single point of a molecule in the DFT code, with a search for lower electronic states, 2 runs (2 to 28 atoms): 14 to 61 s each on 8 vCPUs (AMD EPYC).", "search for a layer's weakest molecule with the learned potential PET-MAD and D3(BJ) (241 atoms): 98 s on 16 vCPUs (AMD EPYC).", "rev-vdW-DF2 single point, with a search for lower electronic states, 5 runs (160 to 268 atoms): 418 to 721 s each on 16 vCPUs (AMD EPYC).", "optB88-vdW single point, with a search for lower electronic states, 5 runs (160 to 268 atoms): 416 to 544 s each on 16 vCPUs (AMD EPYC).", "RPBE single point, with a search for lower electronic states, 5 runs (160 to 268 atoms): 521 to 675 s each on 16 vCPUs (AMD EPYC).", "rev-vdW-DF2 single point of a molecule in the DFT code, with a search for lower electronic states, 2 runs (2 to 28 atoms): 14 to 50 s each on 8 vCPUs (AMD EPYC).", "optB88-vdW single point of a molecule in the DFT code, with a search for lower electronic states, 2 runs (2 to 28 atoms): 14 to 58 s each on 8 vCPUs (AMD EPYC).", "RPBE single point of a molecule in the DFT code, with a search for lower electronic states, 2 runs (2 to 28 atoms): 7 to 28 s each on 8 vCPUs (AMD EPYC).", "r²SCAN+rVV10 single point, with a search for lower electronic states, 3 runs (160 to 241 atoms): 971 to 1,232 s each on 32 vCPUs (AMD EPYC, Intel Xeon)."]}